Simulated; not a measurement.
{"defect": "a dangling bond on N, backed by two Si", "passivant": "H", "place": "0.1 Å into the Si from interface 2, Si(001) under Si₃N₄", "stack": "Si₃N₄ on Si(001)", "series": ["H on the dangling bonds in a stack of Si₃N₄ on Si(001)"], "model": "The clean cell has 253 atoms and is 11.5 × 11.5 Å in the plane. It repeats 19 Å of Si and 10 Å of amorphous Si₃N₄, with no vacuum. In the plane the Si has r²SCAN's lattice constant (a = 5.444 Å). The film is one small network of about 2.9 g/cm³, which stands in for the glass. 12% of its atoms are H, which its band edges and permittivity leave out. The channel's atoms with one, two and three bonds to N number 1, 6 and 2 at interface 1, and 2, 5 and 3 at interface 2. The cell has one twofold N atom and one fourfold N atom. The cell is one of 48 networks that were annealed by switching bonds under a model of springs, with 18 H atoms on chosen sorts of site. The learned potential PET-MAD relaxed the lowest, and r²SCAN chose among eight for a low energy, a clean gap, a small field in the channel and a usual density. The cell was aged until 47 anneals and pushes with PET-MAD proposed nothing that r²SCAN put 0.01 eV lower. r²SCAN then relaxed its atoms and its period. A real interface has many local structures, and this is only one.", "method": "Plane-wave PAW DFT in our DFT code, with waves that fade out about a cutoff of 510 eV and end at 561, the one k-point (¼, ¼, ¼) and 0.01 eV of Gaussian smearing. The meta-GGA r²SCAN and the screened hybrid HSE06 each relaxed all the atoms, at a fixed lattice. The learned potential PET-MAD, which knows no charge, relaxed 11 starts of the bare defect and 14 with the passivant, and proposed their forms. Rough neutral single points, and then the relaxed states' orbitals, suggested which charges could be stable with the Fermi level between about -1.4 and 2.7 eV on HSE06's scale below. No charge past ±4 was tried, nor past ±2 in a cell that differs from the clean one only by an O atom or an added H. r²SCAN relaxed the likeliest forms, and any that were built by rule, with the charge 0 or −1 when bare and 0 with the passivant. In each charge that the passivated one held, it also relaxed any new form among the lowest two that another learned potential found from those forms and 32 or more distortions. HSE06 relaxed the lowest of them, and further starts. Each charge's lowest state was then solved again with a free spin and a search for lower electronic states. A charge counts only if it stays at the defect, and its periodic images are removed by this study's own solution of Komsa and Pasquarello's model for layered dielectrics. The single points are only of the charges that HSE06 holds. So small a cell can't show a shallow level. A layer's band edges are calculated apart, in the same functional on a k-mesh, and lined up by the potential at its inner atoms. They are the bulk material's, and lack a thin layer's confinement, though a monolayer's are those of the lone sheet. A crystal's have r²SCAN's shift from spin–orbit coupling, which nothing else has, and a glass's lie in the tails of its bands. No energy has vibrations or temperature.", "known_errors": "Against 10 measured activation energies of H₂'s reaction with dangling bonds and of the H's loss, with zero-point terms, HSE06 was 0.35 eV off on average (16% of their size). That missed our marks, but beat predicting no change between like cases. The others' mean misses were: HISS 0.36 eV (17%), r²SCAN 0.39 eV (18%). At the Si and Ge of a channel, its barriers counted from H₂ in the gas were on average 0.33 eV too low (21%), and its energies to free an H atom 0.48 eV too high (18%). Some of the measured barriers count from H₂ dissolved in the oxide, which could move that first error by 0.1 eV (6%) either way. Those are all in Si, SiGe, SiC or SiO₂, and no other material's, passivant's or step's energy was checked. r²SCAN's anharmonic X–H stretches were on average 2.6% from 12 measured ones, some of them on free surfaces. That failed our check, as it did no better between like cases than predicting no change. Against 10 measured levels of dangling bonds at Si and SiC under SiO₂, HSE06 was 0.58 eV off on average (28% of the gap). That failed our check, as it did no better between like cases than predicting no change. On Si its +1/0 levels were on average 0.31 eV too low (28%), and its 0/−1 levels 0.13 eV too high (12%). On SiC those of a C adatom over a second-layer C, which may not be the measured centre, were 2.01 eV too high (62%). Against 46 measured levels of main-group defects in bulk crystals, placed in the middle of such stacks' channels, HSE06 gave a value for 43, and was 0.13 eV off on average (7% of the gap). That missed our marks, but beat predicting no change between like cases. Against 24 measured levels of transition metals placed likewise, HSE06 was 0.18 eV off on average (13% of the gap). That passed our check. Against 9 measured levels in insulators, which are less surely assigned, HSE06 gave a value for 7, and was 0.54 eV off on average (8% of the insulator's calculated gap), mostly too low. That missed our marks, but beat predicting no change between like cases. Against 36 measured valence offsets at insulators, HSE06 was 0.73 eV off on average (36% of their size), mostly too low. That missed our marks, but beat predicting no change between like cases. HSE06's isotropic hyperfine couplings were a median of 22% from 9 measured ones. That missed our marks, but beat predicting no change between like cases. This stack's HSE06 barrier for holes from Si into amorphous Si₃N₄, as a mean over its interfaces, is 0.43 eV (23%) under the median of 5 laboratories' measurements. This stack's HSE06 barrier for electrons from the valence edge of Si into amorphous Si₃N₄, as a mean over its interfaces, is 0.20 eV (6%) under one laboratory's measurement. At the nitride's K centre (a dangling bond on Si with three N behind it), HSE06 had the neutral's spin on that Si, as measured, at 6 of 6 sites, and the measured negative U at 2 of 6 sites (with no value at 1). The mean of its two levels was 1.22 eV too low (27% of the gap). This is no independent check. A 4×4 k-mesh moved r²SCAN's formation energies of seven defects by up to 0.03 eV (about 1%) in a stack on Si that is 12 Å wide, and a Si vacancy's by 0.18 eV (about 5%) in one of 11 Å. The search for forms had one round unless the method says two, and it can miss a lower one, above all in a glass. After one round, a harder search put some charge over 0.1 eV lower in r²SCAN in 18 of 70 random defects, by 0.55 eV on average (19% of those formation energies) and up to 1.3. After two, a third round did so in 8 of 50 others, by 0.47 eV on average (23% of those formation energies) and up to 1.0. A state with fewer than two unpaired electrons had our DFT code's light search for lower electronic states, and its standard one lowered none of 180 such states. In 139 defects, VASP's r²SCAN levels on the same structures differed by 0.02 eV on average (0.8% of the first layer's HSE06 gap). In 73 cases drawn at random, a wider search from another seed found a passivated form over 0.1 eV lower in r²SCAN for 21, by up to 3.44 eV (74% of its binding energy). In 69 cases, VASP's r²SCAN binding energy on the same structures differed by 0.03 eV on average (0.5%).", "notes": ["The passivated site is the clean stack's own, which was built round this H.", "In each charge the search preferred forms in which the passivant stays as a cap on that atom. One with other bonds can be lower.", "The lone interstitial: In HSE06's charge +1 it brings the new bonds N139–Si178 and N215–H254. In HSE06's charge −1 it brings the new bond Si176–H254.", "With the passivant: No other charge was run, as no form had an orbital at the defect that could take one in that range. This cell can't show a shallow level."], "conventions": "Edges, levels and orbitals count from each functional's own valence edge of Si, where that layer comes nearest to the bare defect, though a lone interstitial inside that layer counts from the edge at its own place. A built-in field makes that edge vary with depth, which moves any energy that changes the charge. A binding energy is what it takes to remove the passivant, and a reaction energy is negative where passivation gives energy off. An energy at an edge or at mid-gap has the Fermi level there in Si, and each defect in its lowest held charge. Atoms keep their numbers in the clean stack, added ones follow those, and z runs across the layers. Each near atom is at its periodic image nearest the defect, so a bond may cross the cell's edge. An IAO charge is an atom's charge in our DFT code's intrinsic atomic orbitals.", "band_edges_eV": {"HSE06": {"Si": {"valence": 0.0, "conduction": 1.13}, "amorphous Si₃N₄": {"valence": -1.43, "conduction": 3.01}}, "HISS": {"Si": {"valence": 0.0, "conduction": 1.41}, "amorphous Si₃N₄": {"valence": -1.72, "conduction": 3.56}}, "TASK": {"Si": {"valence": 0.0, "conduction": 1.0}, "amorphous Si₃N₄": {"valence": -1.35, "conduction": 3.16}}, "r²SCAN": {"Si": {"valence": 0.0, "conduction": 0.76}, "amorphous Si₃N₄": {"valence": -1.09, "conduction": 2.46}}, "G₀W₀ from HSE06, in the bulk crystal, on HSE06's scale, with no like correction to the defect's levels": {"known_error": "G₀W₀'s edges aren't shown to be better than the hybrids'. It has no vertex terms or vibrations, its gap of Si is 1.41 eV, or 26% over the 1.12 measured at room temperature, and a start from r²SCAN made seven crystals' gaps 6 to 15% narrower.", "Si": {"valence": -0.55, "conduction": 0.86}}}, "binding_energy_eV": {"against a free H atom": {"with both in charge 0": {"HSE06": 4.21, "HISS": 4.46}, "at the valence edge": {"HSE06": 4.21, "HISS": 4.46, "r²SCAN": 4.01}, "at mid-gap": {"HSE06": 3.75, "HISS": 3.94, "r²SCAN": 3.63}, "at the conduction edge": {"HSE06": 3.19, "HISS": 3.24, "r²SCAN": 3.25}}, "against interstitial H, as found at one place 4.3 Å into the amorphous Si₃N₄": {"at the valence edge, where HSE06 gives that the charge +1": {"HSE06": 1.45, "r²SCAN": 1.53}, "at mid-gap, where HSE06 gives that the charge +1": {"HSE06": 1.56, "r²SCAN": 1.53}, "at the conduction edge, where HSE06 gives that the charge −1": {"HSE06": 1.39, "r²SCAN": 1.41}}}, "reaction_energy_at_mid-gap_eV": {"exchanging atoms with H₂ molecules": {"HSE06": -1.49, "HISS": -1.68, "r²SCAN": -1.3}}, "effect on the gap of Si": {"bare, it has a deep level in the gap; with the passivant, it is neutral across the gap": ["HSE06", "HISS"], "bare, it has the charge −1 across the gap, as a fixed charge or an ionised acceptor; with the passivant, it is neutral across the gap": ["r²SCAN"]}, "lowest_held_charges_as_the_Fermi_level_rises_through_that_gap": {"bare": {"HSE06": ["0", "−1"], "HISS": ["0", "−1"], "TASK": ["−1"], "r²SCAN": ["−1"]}, "passivated": {"HSE06": ["0"], "HISS": ["0"], "r²SCAN": ["0"]}}, "charge_transition_levels_eV": {"bare": {"0/−1": {"HSE06": 0.11, "HISS": 0.19, "TASK": -0.05}}, "passivated": "No deep level was found."}, "agreement_of_the_functionals": {"spread_of_the_binding_energy_at_mid-gap": "0.31 eV, or 8% of HSE06's binding energy", "all_give_the_reaction_with_the_elements_one_sign": true, "all_give_one_effect_on_the_gap": false}, "bare_at_mid-gap_in_HSE06": [{"charge": "−1", "net_spin_moment_mu_B": 0, "atoms": [{"atom": "N131", "bonds_angstrom": {"Si173": 1.648, "Si7": 1.678}, "bond_angles_degrees": [131.4], "iao_charge": -1.15, "iao_charge_in_the_clean_stack": -1.0}], "largest_move_of_a_host_atom_angstrom": {"within 5 Å": 0.12, "beyond": 0.06}, "included_correction_for_periodic_images_eV": 0.09}], "passivated_in_HSE06": [{"charge": "0", "net_spin_moment_mu_B": 0, "atoms": [{"atom": "N131", "bonds_angstrom": {"H132": 1.012, "Si173": 1.715, "Si7": 1.783}, "bond_angles_degrees": [111.4, 116.1, 132.3], "iao_charge": -1.0, "iao_charge_in_the_clean_stack": -1.0}, {"atom": "H132", "bonds_angstrom": {"N131": 1.012}, "iao_charge": 0.31, "iao_charge_in_the_clean_stack": 0.31}], "distances_across_the_defect_angstrom": {"N131–H132": 1.01}, "largest_move_of_a_host_atom_angstrom": {"within 5 Å": 0.01, "beyond": 0.0}, "included_correction_for_periodic_images_eV": 0.0, "near_atoms_angstrom": {"N131": [-0.12, -0.49, -0.08], "H132": [0.12, 0.49, 0.08], "Si173": [0.89, -1.34, -1.17], "Si7": [-1.6, -0.94, 0.79], "Si17": [-1.76, 0.9, 2.18], "N249": [2.29, -0.57, -1.85], "N210": [-0.13, -1.82, -2.43], "Si11": [2.15, 0.17, 2.16], "N246": [1.54, -2.73, -0.4], "H124": [-1.83, -2.66, -0.7], "Si1": [2.51, -2.03, 0.96], "N243": [-0.49, 3.35, -0.32], "H120": [2.46, 2.41, -0.27], "Si123": [-1.77, -2.18, -2.09], "Si20": [0.2, 0.56, 3.51], "Si8": [-1.81, 2.98, 0.77], "Si195": [-3.5, -0.82, -0.66], "Si2": [2.84, 2.23, 1.16], "Si187": [-0.42, 3.14, -2.08]}}], "hydrogen's_vibrations_in_r²SCAN": {"charge": "0", "stretches_with_only_that_bond's_atoms_moving_per_cm": [{"bond": "N131–H132", "length_angstrom": 1.013, "with_H": {"harmonic": 3515, "anharmonic_fundamental": 3361}, "with_D": {"harmonic": 2569, "anharmonic_fundamental": 2486}}], "harmonic_modes_of_its_H_with_all_other_atoms_held_per_cm": [374, 1101, 3401], "their_zero_point_energy_eV": {"H": 0.302, "D": 0.214}}, "run_times": ["r²SCAN relaxation in our DFT code, 29 runs (253 to 254 atoms): 48 to 450 s each on 16 vCPUs (AMD EPYC, AMD EPYC 9755, Intel Xeon).", "search of the defect's forms with the learned potential PET-MAD, 4 runs (252 to 254 atoms): 185 to 340 s each on 16 vCPUs (AMD EPYC, Intel Xeon).", "r²SCAN single point with a search for lower states in our DFT code, 4 runs (253 to 254 atoms): 81 to 457 s each on 16 vCPUs (AMD EPYC, Intel Xeon).", "r²SCAN rough single points on the proposed forms in our DFT code, 8 runs (252 to 254 atoms): 55 to 171 s each on 16 vCPUs (AMD EPYC, Intel Xeon, Intel Xeon 6975P-C, Intel Xeon Platinum 8488C).", "r²SCAN relaxation in our DFT code, 5 runs (252 to 253 atoms): 9 to 17 s each on one H100.", "r²SCAN single point with a search for lower states in our DFT code, 2 runs (252 to 253 atoms): 11 to 14 s each on one H100.", "HSE06 relaxation in our DFT code, 6 runs (253 to 254 atoms): 264 to 1,405 s each on 16 vCPUs (AMD EPYC, Intel Xeon).", "HSE06 single point with a search for lower states in our DFT code, 4 runs (253 to 254 atoms): 389 to 1,078 s each on 32 vCPUs (AMD EPYC, Intel Xeon).", "HSE06 relaxation in our DFT code, 5 runs (252 to 253 atoms): 15 to 42 s each on one H100.", "HSE06 single point with a search for lower states in our DFT code, 4 runs (252 to 253 atoms): 29 to 75 s each on one H100.", "HISS single point with a search for lower states in our DFT code, 3 runs (252 to 253 atoms): 44 to 77 s each on one H100.", "HISS single point with a search for lower states in our DFT code (253 atoms): 376 s on 32 vCPUs (AMD EPYC).", "TASK single point with a search for lower states in our DFT code, 2 runs (252 atoms): 15 to 16 s each on one H100.", "TASK single point with a search for lower states in our DFT code (253 atoms): 80 s on 16 vCPUs (AMD EPYC).", "relaxations with a learned potential, and not DFT, 7 runs (253 to 254 atoms): 4 to 14 s each on one shared H100.", "r²SCAN displacements of hydrogen in our DFT code (253 atoms): 939 s on 16 vCPUs (Intel Xeon)."]}